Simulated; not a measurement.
{"formula": "BiTeSe", "space_group": "C2/m", "property": "large polarons", "method": {"name": "r²SCAN+rVV10, by Fröhlich's model and Feynman's solution of it, from the band masses, the Born charges and the vibrations at Γ, with the response to a field in r²SCAN", "program": "dft", "known_error": "In our tests on six simple semiconductors and halides, the electrons' coupling lay within 20% of the value that follows from measurements in five (listed by Devreese, arXiv:cond-mat/0004497) and was half of it in CuCl (whose measured phonon we took from memory), and holes, edges of d or f bands and compounds of Pb, Bi or Po weren't tested."}, "notes": ["Spin–orbit coupling is left out. Where an edge is made of the levels of Bi or Te or Se, other than s levels, it can change that carrier's mass severalfold, and the other values change with the mass.", "Masses are in electron masses, at the polar phonons' energy from each band edge, and α is the Fröhlich coupling. The model leaves out short-range forces, which can trap a carrier whatever its α.", "Here k is in the reciprocal vectors of the cell that is given.", "The remaining notes are on the crystal's structure and ground state.", "The ground state's two gaps alone don't show whether spin–orbit coupling has inverted the bands.", "Without spin–orbit coupling, the gap in r²SCAN+rVV10 of a compound of Pb, Bi or Po can be far wider than the real one, as it is in PbTe and Bi₂Te₃.", "With spin–orbit coupling a gap in r²SCAN+rVV10 is usually too narrow, unless the bands are inverted, so it needn't be nearer the real one than the gap without."], "caution": "Some of these results are doubtful; see the notes after them.", "values": {"electron_frohlich_coupling": null, "electron_polaron_binding_meV": null, "electron_polaron_mass_m_e": null, "hole_frohlich_coupling": 0.424, "hole_polaron_binding_meV": 6.1, "hole_polaron_mass_m_e": 0.13, "mean_longitudinal_polar_phonon_meV": 14}, "structure": {"cell": {"a": 15.95, "b": 4.333, "c": 5.95, "beta": 106.44}, "sites": [["Bi", "4i", 0.1621, 0, 0.2492], ["Te", "4i", 0.4809, 0, 0.7525], ["Se", "4i", 0.2086, 0, 0.7227]], "relaxed_in": "r²SCAN+rVV10", "starting_structure": "a calculated one from the Alexandria database"}, "ground_state": {"method": "r²SCAN+rVV10", "program": "dft", "energy_above_hull_meV_per_atom": 52, "magnetic_order": "none"}, "notes_on_the_results": {"notes": ["ε∞ is 19.87 and ε₀ is 47.8, and 1/ε∞ − 1/ε₀, as a mean over directions, is 0.0301. The longitudinal polar modes that screen most lie between 9 and 21 meV.", "Electrons, at the zone-boundary point k = (0, 0, 0.5): the conductivity mass is 0.14, and α uses ⟨√m⟩² = 0.46. Summed over the polar modes, α is 0.80, and with a mean phonon of 15 meV the length √(ħ/2mω) is 24.0 Å. The polaron is bound by 11.8 meV, and its mass is 0.18. With the band's anisotropy, the coupling adds to the polaron's mass, to first order, as α = 1.47 would in a round band. By direction and band, the masses run from about 0.049 to 17 or more, so one mass stands for them only roughly. The conductivity mass and the polaron's mass are unsure, since they depend on how the band is interpolated and averaged between the calculated directions. None of these numbers for the electrons counts as a value, since in some directions their band turns back short of the energy at which its mass is fitted, so that the fitted masses jump from one direction to the next.", "Holes, at a point near k = (0, 0.29, 0.5): the conductivity mass is 0.12, and α uses ⟨√m⟩² = 0.16. Summed over the polar modes, α is 0.42, and with a mean phonon of 14 meV the length √(ħ/2mω) is 41.1 Å. The polaron is bound by 6.1 meV, and its mass is 0.13. With the band's anisotropy, the coupling adds to the polaron's mass, to first order, as α = 0.47 would in a round band. By direction and band, the masses run from about 0.054 to 0.39 or more, so one mass stands for them only roughly. Another valley at a point near k = (1, 0.02, −0.5), 0.05 eV further from the gap, is left out.", "Each band within 0.12 eV of an edge is calculated out to 0.4 Å⁻¹ from it, and interpolated smoothly between the calculated directions. The conductivity mass is from the carriers' mean squared speed in those bands, by Boltzmann's weights. Their kT is set to two fifths of the phonons' energy, so that a parabolic band's current would be carried at that energy.", "For the coupling and the range of masses, a band is taken as a parabola in each direction, which understates α and the polaron's mass where it flattens further out. Where it doesn't reach the phonons' energy, the parabola is fitted where it comes nearest to that, and is rough. In the coupling, a split-off band counts by its Boltzmann factor at 300 K, or is left out if it's over 0.04 eV away and flat in some direction. A polaron's mass is the conductivity mass times the factor that Feynman's whole solution gives for the ellipsoid that best fits its band.", "With so narrow a calculated gap, ε∞ and a light band's mass can be far off, and the polarons' values with them.", "Spin–orbit coupling may invert the bands, and these values, which leave it out, could then be far off."]}, "run_times": {"this_property": ["r²SCAN+rVV10 finite-difference Γ-point phonons with their ground state (6 atoms, 200 k-points): 68 s on 16 vCPUs (AMD EPYC).", "r²SCAN DFPT permittivity and Born charges with their ground state (6 atoms, 200 k-points, 1,170-point k-mesh for the density and further k-points of its own for the field's response): 8.2 min on 16 vCPUs (AMD EPYC).", "r²SCAN+rVV10 single point with band energies, 4 runs (6 atoms, 120 k-points): from 7 s (bands at 105 k-points) to 11 s (bands at 196 k-points) on 16 vCPUs (AMD EPYC), summing to 37 s.", "r²SCAN+rVV10 single point with band energies, 31 runs (6 atoms, 120 k-points): from 7 s (bands at 2 k-points) to 81 s (bands at 101 k-points) on 4 vCPUs, summing to 10 min.", "Together these used 3.3 vCPU-hours."]}}